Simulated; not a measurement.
{"formula": "CaEuP2O7", "space_group": "P-1", "property": "effective masses", "method": {"name": "r²SCAN without spin–orbit coupling or phonons, as the bare bands' conductivity masses, averaged over each edge's carriers at 300 K", "program": "The DFT code and BoltzTraP2 26.3.1", "known_error": "We have no test on magnets or on bands as narrow as its holes', whose masses depend strongly on the functional, and whose real carriers often hop as small polarons."}, "notes": ["A carrier's mass is the harmonic mean over directions.", "The distance to the next band is the least at one k-point, among the states within 0.1 eV of the edge.", "A density-of-states mass is that of one band with both spins which would hold as many carriers.", "Spin–orbit coupling on its heavy atoms can change the masses markedly.", "The moments are held in their order, which a real crystal may have lost at 300 K. Another order, even of nearly the same energy, can halve or double a heavy mass.", "Values are capped at 50 mₑ. A heavier mass is only rough, and the interpolation's noise can make it far too light.", "r²SCAN puts europium's filled 4f states too high, so the holes here may be theirs where a real crystal's aren't.", "The remaining notes are on the crystal's structure and ground state.", "r²SCAN can make the volume of a compound of divalent Eu 5% too small.", "r²SCAN puts europium's filled 4f states too high, so the real gap may be much wider than r²SCAN's.", "r²SCAN can choose the wrong magnetic order, or give one to a crystal that really has none."], "caution": "Some of these results are doubtful; see the notes after them.", "structure": {"cell": {"a": 6.833, "b": 6.828, "c": 6.872, "alpha": 65.29, "beta": 84.23, "gamma": 88.32}, "sites": [["Ca", "2i", 0.1524, 0.2664, 0.1012], ["Eu", "2i", 0.3695, 0.697, 0.2666], ["P", "2i", 0.1396, 0.1831, 0.6314], ["P", "2i", 0.3563, 0.7739, 0.7652], ["O", "2i", 0.0636, 0.9081, 0.261], ["O", "2i", 0.1366, 0.3528, 0.4027], ["O", "2i", 0.1928, 0.6495, 0.9433], ["O", "2i", 0.2575, 0.9851, 0.5993], ["O", "2i", 0.2543, 0.2439, 0.7757], ["O", "2i", 0.4336, 0.6539, 0.6338], ["O", "2i", 0.4842, 0.1584, 0.133]], "relaxed_in": "r²SCAN", "starting_structure": "a guess, made by putting other elements into another crystal's structure, and relaxing or resizing it with learned potentials"}, "values": {"electron_mass_mₑ": 0.55, "electron_masses_by_direction_mₑ": {"at 22° from [01−1]": 0.51, "at 19° from c": 0.55, "at 18° from the normal to the bc plane": 0.6}, "electron_density_of_states_mass_mₑ": 0.34, "effective_density_of_conduction_states_at_300_K_per_cm3": 4.9e+18, "conduction_bottom_at": "Γ", "distance_to_the_next_conduction_band_of_its_spin_eV": 0.58, "distance_to_the_conduction_bottom_of_the_other_spin_eV": 0.18, "hole_mass_mₑ": "over 50", "hole_masses_by_direction_mₑ": {"at 10° from the normal to the ab plane": "over 50", "at 3° from [1−10]": "over 50", "at 10° from [110]": "over 50"}, "hole_density_of_states_mass_mₑ": "over 50", "valence_top_at": "Γ", "distance_to_the_next_valence_band_of_its_spin_eV": 0.0, "distance_to_the_valence_top_of_the_other_spin_eV": "over 3"}, "ground_state": {"method": "r²SCAN", "program": "dft", "energy_above_hull_meV_per_atom": 9, "magnetic_order": "ferromagnetic", "kind_of_order_is_decided_in_this_method": false}, "notes_on_the_results": {"notes": ["Holes, whose edge lies at Γ: 840 mₑ at 10° from the normal to the ab plane, 1600 at 3° from [1−10] and 1800 at 10° from [110], with a harmonic mean of 1300. Their density-of-states mass, that of one band with both spins which would hold as many carriers as all their valleys do, is 59 mₑ. At the edge's own wavevector, the next band of its spin lies 0.01 eV lower. Among the states within 0.1 eV of the edge, that vertical distance falls to zero. The other spin's edge lies about 4.83 eV lower.", "The gap of these bands, 1.07 eV, is well under HSE06's, 3.24, so their edges may be other states than the real ones, or have other shapes.", "A check of the slopes at some points suggests that the interpolation makes the holes about 12% too heavy.", "The remaining notes are on the crystal's structure and ground state.", "Going by its formulas, the lowest mixture of competing phases holds more trivalent Eu than the crystal does. r²SCAN binds that ion too weakly, and so puts the crystal too low against that mixture.", "The magnetic order is undecided, since the lowest states are too close to rank with confidence.", "The gap depends on the order: in r²SCAN and on the same k-points, another state, with opposed spins and no net moment, has a gap that is 0.08 eV wider."]}, "run_times": {"this_property": ["r²SCAN single point with band energies, 6 runs (22 atoms, 192 k-points, spin-polarised): from 72 s (bands at 1 k-point) to 2.9 min (bands at 118 k-points) on 16 vCPUs (Intel Xeon), summing to 12 min.", "BoltzTraP2, band interpolation and Boltzmann transport (22 atoms, 16 bands, 429 irreducible k-points): 13 s on 4 vCPUs (AMD EPYC).", "Together these used 3.2 vCPU-hours."]}}